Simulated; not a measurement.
{"formula": "SbOF", "space_group": "Pbca", "property": "relaxed structure and formation energy", "method": {"name": "r²SCAN+rVV10", "program": "our DFT code", "known_error": "On layered crystals in our tests, it missed measured formation enthalpies by 0.08 eV per atom and volumes by 1.9% on average; but in 131 F-rich crystals, r²SCAN+rVV10, mostly without a U, made every volume smaller than the measured one, by 6% on average. Its competing phases and elements may have used any of our builds. Put on one zero, their energies agreed within 0.13 meV per atom in nine of ten, but about one magnetic run in fifty ended in another state."}, "notes": ["A learned potential took the relaxation's first steps, and DFT finished it. No distortion of lower symmetry was looked for, except any that an order of spins or orbitals brings, so the crystal may be unstable against one.", "The values with spin–orbit coupling rest on a further run, with no atom moved. All the others leave it out. In our tests on six compounds, our DFT code and VASP differed by 0.01 eV per atom on average in the coupling's effect on the formation energy.", "The hull is built from a list of measured and predicted phases of these elements, in the same method. Most of those were relaxed by a learned potential and then loosely by DFT, which in a few left the potential's cell as it was.", "A label such as Sb1 counts that element's sites, in the structure's order.", "The formation energy is relative to rhombohedral Sb, O₂ molecules and F₂ molecules.", "The gap in r²SCAN+rVV10 is typically 20 to 30% too narrow, by our tests."], "values": {"formation_energy_eV_per_atom": -1.945, "energy_above_hull_meV_per_atom": 0, "cohesive_energy_eV_per_atom": 4.12, "band_gap_eV": 3.63, "gap_is_direct": true, "least_direct_gap_eV": 3.63, "density_g_per_cm3": 5.38, "volume_Å3_per_atom": 16.11, "magnetic_order": "none", "formation_energy_with_spin_orbit_eV_per_atom": -1.932, "band_gap_with_spin_orbit_eV": 3.6, "least_direct_gap_with_spin_orbit_eV": 3.6, "dimensions_of_bonding": 2, "is_polar": false, "nearest_neighbours_Å": {"Sb–F": 1.97, "Sb–O": 2.0}, "neighbours": {"Sb1": "3 O (1 at 2.00, 1 at 2.01 and 1 at 2.26 Å) and 2 F at 2.06 and 2.78 Å [1 more F at 3.03 Å]", "Sb2": "2 F at 1.97 and 2.78 Å and 3 O (1 at 2.01, 1 at 2.09 and 1 at 2.33 Å) [1 more F at 2.94 Å]", "O1": "3 Sb (1 at 2.00, 1 at 2.01 and 1 at 2.33 Å, the nearest two 112° apart)", "O2": "3 Sb (1 at 2.01, 1 at 2.09 and 1 at 2.26 Å)", "F1": "3 Sb (1 at 2.06 and 2 at 2.78 Å)", "F2": "1 Sb at 1.97 Å"}, "shortest_distances_of_other_pairs_Å": {"Sb–Sb": 3.33}, "lowest_mixture_of_other_formulas": [{"formula": "Sb3O2F5", "space_group": "P2/c", "share_of_atoms": 0.667, "formation_energy_eV_per_atom": -2.178, "structure_is_from": "the Materials Project"}, {"formula": "Sb2O3", "space_group": "Pccn", "share_of_atoms": 0.333, "formation_energy_eV_per_atom": -1.449, "structure_is_from": "the Materials Project"}], "energy_above_that_mixture_meV_per_atom": -10}, "measured": ["Measured on SbOF (Pnma): volume 16.62 Å³/atom (diffraction)."], "structure": {"cell": {"a": 5.447, "b": 12.181, "c": 11.657}, "sites": [["Sb", "8c", 0.1826, 0.2104, 0.1452], ["Sb", "8c", 0.2215, 0.5079, 0.3871], ["O", "8c", 0.0702, 0.0858, 0.0463], ["O", "8c", 0.1276, 0.6247, 0.2631], ["F", "8c", -0.0037, 0.6911, 0.0535], ["F", "8c", -0.0009, 0.091, 0.8031]], "relaxed_in": "r²SCAN+rVV10", "before_relaxation": {"source": "a calculated one from the Materials Project", "space_group": "Pbca", "cell": {"a": 5.517, "b": 12.315, "c": 11.65}, "sites": [["Sb", "8c", 0.1871, 0.2077, 0.1455], ["Sb", "8c", 0.2169, 0.5079, 0.3872], ["O", "8c", 0.0752, 0.0835, 0.0472], ["O", "8c", 0.1225, 0.6238, 0.2632], ["F", "8c", 0.0003, 0.6903, 0.0514], ["F", "8c", 0.0025, 0.0917, 0.803]]}}, "notes_on_the_results": {"notes": ["Through its 3 O and 2 F, Sb1 shares an edge with 1 Sb, and corners with 8 Sb (Sb–O/F–Sb 111 to 136°). Through its 3 O and 2 F, Sb2 shares edges with 2 Sb, and corners with 4 Sb (Sb–O/F–Sb 111 to 136°).", "The strongest bonds, judged by their lengths, form layers, and the shortest contact between those is Sb–F at 2.78 Å.", "The Sb₂O₃ in the mixture lies 4 meV per atom below its usual form, which is in space group Fd-3m (COD 9007609).", "Another structure of this formula, a measured one (COD 1528321) in space group Pnma, whose strongest bonds, judged by their lengths, form chains, lies 1 meV per atom above the crystal, which counts as a tie, and has nearly the same volume.", "The relaxed crystal is itself among the listed phases, one from the Materials Project, and the Materials Project or the COD lists a sample in its space group.", "No moments survive from a start with parallel spins.", "The band gap is direct, at Γ."]}, "run_times": {"relaxation_and_ground_state": ["The learned potential PET-MAD, first guess at the structure, which DFT may not use (48 atoms): 14 s on 4 vCPUs (AMD EPYC).", "Our DFT code, r²SCAN+rVV10 single point (48 atoms, 12 k-points, spin-polarised): 19 s on 16 vCPUs (AMD EPYC).", "Our DFT code, r²SCAN+rVV10 single point (48 atoms, 8 k-points): 18 s on 4 vCPUs (AMD EPYC).", "Our DFT code, r²SCAN+rVV10 relaxation, 2 runs (48 atoms): 26 s (60 k-points, 2 steps) and 43 s (12 k-points, 11 steps) on 16 vCPUs (AMD EPYC).", "Our DFT code, r²SCAN+rVV10 single point with band energies, 2 runs (48 atoms, 12 k-points): 12 s (bands at 4 k-points) and 31 s (bands at 50 k-points) on 16 vCPUs (AMD EPYC).", "Our DFT code, r²SCAN+rVV10+SOC single point with band energies, 2 runs (48 atoms, 8 k-points, bands at 11 k-points): 50 to 64 s each on 16 vCPUs (AMD EPYC).", "Together these used 67 vCPU-minutes."]}}